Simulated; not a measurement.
{"formula": "RbK2Ag3Bi2", "space_group": "R-3m", "property": "orbital make-up of the electronic states", "method": {"name": "r²SCAN+rVV10, with Löwdin's projections of the states", "program": "our DFT code", "known_error": "In our tests on 61 crystals, our DFT code and VASP agreed within 0.05 eV on a centre and 1 point on a share nine times in ten, but another choice of orbitals often changes a share by 10 to 60% of itself, and typically moves a centre by 0.1 eV, or by 0.3 for an early metal's d and 0.7 for a metal's p."}, "notes": ["Our DFT code projects the states on free atoms' orbitals, made orthogonal by Löwdin's method, and our own script averages over energy, so counts and shares are approximate.", "A shell's centre is the mean energy of the middle 80% of its filled states, over all its element's atoms, and its marks are the means around their 10% and 90% points. Its count includes its share of the bonds, so a formally empty shell has one too.", "The shares of the highest filled and the lowest empty state are means over any states that are degenerate with them. Those within 0.3 eV can differ, since a flatter band nearby can outweigh that state.", "These states are calculated without spin–orbit coupling, which would split Bi 6p and Rb 4p.", "The remaining notes are on the crystal's structure and ground state.", "The gap in r²SCAN+rVV10 is typically 20 to 30% too narrow, by our tests.", "With spin–orbit coupling a gap in r²SCAN+rVV10 is usually too narrow, so it needn't be nearer the real one than the gap without."], "caution": "Some of these results are doubtful; see the notes after them.", "structure": {"cell": {"a": 6.173, "c": 23.08}, "sites": [["Rb", "3a", 0, 0, 0], ["K", "6c", 0, 0, 0.4163], ["Ag", "9d", 0.5, 0, 0.5], ["Bi", "6c", 0, 0, 0.2601]], "relaxed_in": "r²SCAN+rVV10", "starting_structure": "a calculated one from the Open Quantum Materials Database"}, "values": {"filled_shells": {"Rb 4p": {"electrons_per_atom": 6.0, "centre_eV": -11.81, "lower_mark_eV": -11.9, "upper_mark_eV": -11.8}, "K 3p": {"electrons_per_atom": 6.0, "centre_eV": -14.41, "lower_mark_eV": -14.5, "upper_mark_eV": -14.4}, "Ag 4d": {"electrons_per_atom": 9.9, "centre_eV": -3.96, "lower_mark_eV": -4.6, "upper_mark_eV": -3.3}, "Bi 6s": {"electrons_per_atom": 1.8, "centre_eV": -10.05, "lower_mark_eV": -10.3, "upper_mark_eV": -7.1}, "Bi 6p": {"electrons_per_atom": 4.3, "centre_eV": -1.1, "lower_mark_eV": -3.8, "upper_mark_eV": -0.2}}, "shares_within_0.3_eV_of_the_valence_band_top_percent": {"Bi 6p": 81, "Ag 4d": 8, "the rest": 11}, "shares_within_0.3_eV_of_the_conduction_band_bottom_percent": {"Bi 6p": 9, "Bi 6s": 3, "Ag 4d": 1, "the rest": 87}, "shares_of_the_highest_filled_state_percent": {"Bi 6p": 60, "Ag 4d": 19, "the rest": 22}, "shares_of_the_lowest_empty_state_percent": {"Bi 6p": 10, "Bi 6s": 6, "the rest": 84}}, "ground_state": {"method": "r²SCAN+rVV10", "program": "our DFT code", "energy_above_hull_meV_per_atom": 0, "magnetic_order": "none"}, "notes_on_the_results": {"notes": ["Energies are from the valence-band top, and states are counted down to −12 eV, or −17 for Rb 4p, K 3p, Bi 6s and Bi 6p. A shell may have gaps between its marks, so its centre is a mean and needn't be a level. Weight in a distant band can pull a mark far out, and the centre too.", "The highest energy at which Rb 4p holds most of the states is −11.77 eV, and the next band begins 1.25 eV above that. The highest energy at which K 3p holds most of the states is −14.37 eV, and the next band begins 2.50 eV above that.", "The rest of the states lies in shells that aren't named, such as most elements' outer s, or in no orbital, as between the atoms. At the conduction-band bottom it is so large that the named shells are a poor description. Most metals' empty p shells aren't projected on, so their neighbours' counts and shares take in part of that weight."]}, "run_times": {"this_property": ["Our DFT code, r²SCAN+rVV10 single point with density of states (8 atoms, 5×5×5 k-mesh, 11×11×11 k-mesh for the density of states): 11 s on 16 vCPUs (AMD EPYC)."]}}